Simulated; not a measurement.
{"formula": "Ba5Ga5Sn", "space_group": "P-6m2", "property": "orbital make-up of the electronic states", "method": {"name": "r²SCAN, with Löwdin's projections of the states", "program": "our DFT code", "known_error": "In our tests on 61 crystals, our DFT code and VASP agreed within 0.05 eV on a centre and 1 point on a share nine times in ten, but another choice of orbitals often changes a share by 10 to 60% of itself, and typically moves a centre by 0.1 eV, or by 0.3 for an early metal's d and 0.7 for a metal's p."}, "notes": ["Our DFT code projects the states on free atoms' orbitals, made orthogonal by Löwdin's method, and our own script averages over energy, so counts and shares are approximate.", "A shell's centre is the mean energy of the middle 80% of its filled states, over all its element's atoms, and its marks are the means around their 10% and 90% points. Its count includes its share of the bonds, so a formally empty shell has one too.", "Energies are from the Fermi level, and states are counted down to −17 eV. A shell may have gaps between its marks, so its centre is a mean and needn't be a level. Weight in a distant band can pull a mark far out, and the centre too.", "Densities of states are of both spins, and are converged to about 5%, except beside narrow peaks and in dips. Those at the Fermi level are averaged over about 0.1 eV, so beside a steep edge they take in its tail.", "The rest of the states lies in shells that aren't named, such as most elements' outer s, or in no orbital, as between the atoms. Most metals' empty p shells aren't projected on, so their neighbours' counts and shares take in part of that weight.", "The empty d shell of Ba is projected on for the shares, and not for the counts.", "The d shell of Ba is wide enough to take in part of the neighbours' states, so its weight at the Fermi level can be too high.", "These states are calculated without spin–orbit coupling, which would split Ba 5p and Sn 5p."], "structure": {"cell": {"a": 6.064, "c": 10.842}, "sites": [["Ba", "1a", 0, 0, 0], ["Ba", "2h", "1/3", "2/3", 0.3316], ["Ba", "2i", "2/3", "1/3", 0.2055], ["Ga", "2g", 0, 0, 0.3355], ["Ga", "3k", 0.8132, 0.1868, 0.5], ["Sn", "1c", "1/3", "2/3", 0]], "relaxed_in": "r²SCAN", "starting_structure": "a calculated one from the Materials Project"}, "values": {"filled_shells": {"Ba 5p": {"electrons_per_atom": 6.0, "centre_eV": -14.25, "lower_mark_eV": -14.8, "upper_mark_eV": -13.8}, "Ga 4s": {"electrons_per_atom": 1.2, "centre_eV": -5.98, "lower_mark_eV": -8.9, "upper_mark_eV": -2.8}, "Ga 4p": {"electrons_per_atom": 2.6, "centre_eV": -2.46, "lower_mark_eV": -8.2, "upper_mark_eV": -0.5}, "Sn 5s": {"electrons_per_atom": 1.7, "centre_eV": -6.41, "lower_mark_eV": -6.6, "upper_mark_eV": -6.2}, "Sn 5p": {"electrons_per_atom": 4.3, "centre_eV": -1.06, "lower_mark_eV": -1.9, "upper_mark_eV": -0.5}}, "states_at_the_fermi_level_per_eV_per_atom": 0.45, "mean_states_per_eV_per_atom_in_ranges_from_the_fermi_level": {"−1.5 to 0 eV": 0.7, "−0.3 to 0 eV": 0.45, "0 to 0.3 eV": 0.29, "0 to 1.5 eV": 0.57}, "shares_at_the_fermi_level_percent": {"Ga 4p": 44, "Ba 5d": 42, "Sn 5p": 5, "Ga 4s": 2, "the rest": 6}, "states_at_the_fermi_level_per_eV_per_atom_of_its_element": {"Ba 5d": 0.42, "Ga 4s": 0.019, "Ga 4p": 0.44, "Sn 5s": 0.006, "Sn 5p": 0.27}}, "ground_state": {"method": "r²SCAN", "program": "our DFT code", "energy_above_hull_meV_per_atom": 10, "magnetic_order": "none"}, "notes_on_the_results": {"notes": ["Within 1.5 eV of the Fermi level the density of states, per eV and atom and averaged over about 0.1 eV, is highest (1.11) at −1.15 eV. It stays above half of that from −1.58 to −0.58 eV. Within 1.5 eV of the Fermi level it is lowest (0.17) at +0.30 eV."]}, "run_times": {"this_property": ["Our DFT code, r²SCAN single point with density of states, 2 runs (11 atoms, 196 k-points, 1,014-point k-mesh for the density of states): 25 to 30 s each on 16 vCPUs (AMD EPYC).", "Of these, the runs added for the analysis of the shells used 6.7 vCPU-minutes.", "Of these, the runs added for the analysis of the Fermi level used 8.0 vCPU-minutes."]}}